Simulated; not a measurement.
{"formula": "K3P", "space_group": "P6_3/mmc", "property": "band gap", "method": {"name": "HSE06, without phonons or spin–orbit coupling, but for the values that name the coupling", "program": "dft"}, "structure": {"cell": {"a": 5.636, "c": 9.96}, "sites": [["K", "2b", 0, 0, 0.25], ["K", "4f", "1/3", "2/3", 0.5814], ["P", "2c", "1/3", "2/3", 0.25]], "relaxed_in": "r²SCAN+rVV10", "starting_structure": "a calculated one from the Materials Project"}, "values": {"band_gap_eV": 0.88, "gap_type": "indirect", "valence_top_at": "M", "conduction_bottom_at": "Γ", "least_direct_gap_eV": 0.95, "least_direct_gap_at": "Γ", "band_gap_with_spin_orbit_eV": 0.88}, "ground_state": {"method": "r²SCAN+rVV10", "program": "dft", "energy_above_hull_meV_per_atom": 0, "band_gap_eV": 0.59, "magnetic_order": "none"}, "notes_on_the_results": {"notes": ["Spin–orbit coupling doesn't change the gap in r²SCAN on this structure, and so is taken not to change HSE06's."], "on_the_method": {"known_error": "In our tests on 27 semiconductors to which it gave under 1 eV, HSE06 missed the measured gap by 0.2 eV on average."}}, "run_times": {"this_property": ["HSE06 single point with band energies (8 atoms, 75 k-points, bands at 6 k-points): 17 s on 16 vCPUs (AMD EPYC).", "r²SCAN single point, 2 runs (8 atoms): 5 s (48 k-points) and 7 s (196 k-points) on 4 vCPUs (AMD EPYC).", "r²SCAN single point with band energies, 2 runs (8 atoms, 144 k-points): 6 s (bands at 8 k-points) and 10 s (bands at 65 k-points) on 4 vCPUs (AMD EPYC).", "r²SCAN+SOC single point with band energies (8 atoms, 75 k-points, with a search for the band edges over many further k-points): 6 s on 16 vCPUs (AMD EPYC).", "Together these used 8.0 vCPU-minutes.", "Of these, the runs added for a study of the band edges with spin–orbit coupling (methods run: r²SCAN, r²SCAN+SOC) used 3.5 vCPU-minutes.", "A calculation may also rest on runs that weren't added for it."]}}